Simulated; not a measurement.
{"formula": "Fr2LiGdCl6", "space_group": "Fm-3m", "property": "refractive index and optical absorption", "method": {"name": "r²SCAN+rVV10 by independent particles, moved to HSE06's gap, without excitons, local fields, phonons or spin–orbit coupling", "program": "dft", "known_error": "We have no test on magnets, and in our tests on 54 other crystals with direct gaps over 1.2 eV, it missed the refractive index measured below the gap by 3% on average."}, "notes": ["In a magnet one shift for all transitions is crude, and those within an ion's own shell, which colour many such crystals, are missing. r²SCAN+rVV10 misplaces the f levels of Gd, so the transitions from or to them are unreliable.", "Spin–orbit coupling, which is left out, narrows the band gap by an estimated 0.21 eV, and may move the onsets by as much.", "The onsets rest on HSE06's gap, which is too narrow in such halides, and leave out excitons, which lower a real edge and so take back part of that error. In our tests on five, that gap lay from 1.5 eV under the measured edge of absorption to 0.3 above it.", "The remaining notes are on the crystal's structure and ground state.", "Nearly all the compounds of Fr from which the hull is built are copies of like elements' compounds, so a missing competing phase is likelier than usual.", "The gap of a halide in r²SCAN+rVV10 is typically 25 to 35% too narrow, by our tests.", "With spin–orbit coupling a gap in r²SCAN+rVV10 is usually too narrow, so it needn't be nearer the real one than the gap without.", "r²SCAN+rVV10 can choose the wrong magnetic order, or give one to a crystal that really has none."], "caution": "The crystal's structure or ground state is in some doubt; see the notes after the results.", "structure": {"cell": {"a": 10.509}, "sites": [["Fr", "8c", 0.25, 0.25, 0.25], ["Li", "4a", 0, 0, 0], ["Gd", "4b", 0.5, 0.5, 0.5], ["Cl", "24e", 0.2468, 0, 0]], "relaxed_in": "r²SCAN+rVV10", "starting_structure": "a guess, made by putting other elements into another crystal's structure, with its cell estimated from like compounds, by learned potentials and a fit to DFT's volumes"}, "values": {"refractive_index_at_long_wavelengths": 1.7, "electronic_permittivity": 2.9, "refractive_index_at_589_nm": 1.72, "abbe_number": 55, "onset_of_direct_absorption_at_1_per_μm_eV": 6.22, "onset_above_band_gap_eV": 0.07, "onset_of_direct_absorption_at_10_per_μm_eV": 7.33, "direct_absorption_at_589_nm_per_μm": 0, "efficiency_of_an_ideal_solar_cell_0.5_μm_thick_by_direct_absorption_percent": 0.0}, "ground_state": {"method": "r²SCAN+rVV10", "program": "dft", "energy_above_hull_meV_per_atom": 0, "magnetic_order": "ferromagnetic", "kind_of_order_is_decided_in_this_method": false}, "notes_on_the_results": {"notes": ["Every transition is moved up by 1.90 eV, which makes the least direct gap 6.15 eV, as in HSE06. That is also its band gap.", "The transition across r²SCAN+rVV10's least direct gap, at Γ, is forbidden or nearly so: its Kane energy 2|p|²/m is under 0.01 eV. The first transition at that point whose mean Kane energy is 1 eV or more lies 1.04 eV higher.", "Up to 13 eV, the mean ε₂, smoothed by 0.1 eV, has peaks of 0.32 at 6.5 eV, 2.0 at 7.8 eV, 2.6 at 8.6 eV and 4.8 at 10.5 eV.", "The remaining notes are on the crystal's structure and ground state.", "The magnetic order is undecided, since the lowest states are too close to rank with confidence. The spins lie 7.4 Å or more apart and hardly couple, so they would be paramagnetic at all but the lowest temperatures."]}, "run_times": {"this_property": ["HSE06 single point with band energies (10 atoms, 16 k-points, bands at 2 k-points, spin-polarised): 20 s on 16 vCPUs (Intel Xeon).", "r²SCAN+rVV10 single point with independent-particle optics, 2 runs (10 atoms, 128 k-points, spin-polarised): 47 s (1 k-point for the optics, 38 empty bands) and 5.2 min (64 empty bands, k·p interpolation between the k-points) on 4 vCPUs (AMD EPYC).", "Together these used 29 vCPU-minutes."]}}